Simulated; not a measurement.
{"formula": "CaMg3Pt", "space_group": "P2_1/m", "property": "electric field gradients and quadrupole couplings", "method": {"name": "r²SCAN", "program": "dft", "known_error": "These runs use's own PAW data, which differ from the ground state's."}, "notes": ["The gradients are for atoms at rest. Vzz is the tensor's principal value of largest size. A coupling is the size of eQVzz/h, for the isotope's tabulated quadrupole moment Q (Stone, IAEA, INDC(NDS)-0833, 2021). A site's number counts its element's sites in the structure's order.", "Spin–orbit coupling is left out, which can move the gradients at and beside Pt. In our tests it moved some heavy elements' by next to nothing, and Bi's in Bi₂Se₃ by over half.", "We haven't compared a gradient at Pt with measurement, so the known error doesn't cover it."], "caution": "Some of these results are doubtful; see the notes after them.", "structure": {"cell": {"a": 5.637, "b": 5.966, "c": 7.27, "beta": 109.82}, "sites": [["Ca", "2e", 0.0938, 0.25, 0.3938], ["Mg", "2e", 0.0333, 0.25, 0.8825], ["Mg", "4f", 0.489, 0.5005, 0.21], ["Pt", "2e", 0.6643, 0.25, 0.5377]], "relaxed_in": "r²SCAN", "starting_structure": "a calculated one from the Alexandria database"}, "values": {"sites": {"Ca": {"Vzz_1e21_V_per_m2": 2.73, "asymmetry": 0.69, "isotope": "43Ca", "quadrupole_coupling_size_MHz": 2.69, "highest_NQR_line_MHz": 0.547}, "Mg1": {"Vzz_1e21_V_per_m2": -1.79, "asymmetry": 0.08, "isotope": "25Mg", "quadrupole_coupling_size_MHz": 8.59, "highest_NQR_line_MHz": 2.57}, "Mg2": {"Vzz_1e21_V_per_m2": 1.1, "asymmetry": 0.43, "isotope": "25Mg", "quadrupole_coupling_size_MHz": 5.31, "highest_NQR_line_MHz": 1.54}, "Pt": {"Vzz_1e21_V_per_m2": 15.2, "asymmetry": 0.65, "Vzz_axis": "along a"}}}, "ground_state": {"method": "r²SCAN", "program": "dft", "energy_above_hull_meV_per_atom": 70, "magnetic_order": "none"}, "notes_on_the_results": {"notes": ["By Löwdin's projections in the DFT code, Pt's d orbitals hold 9.42 electrons, and dxy + dx²−y² − (dxz + dyz)/2 − dz² is +0.01, with z along the axis of Vzz. These counts move charge from anions to cations, so they compare only between sites with like neighbours, and to about 0.03 electron. A positive imbalance makes Vzz more positive, but uneven p orbitals, which aren't counted, often outweigh it.", "The gradient at Pt is what is left of large parts that cancel.", "At Ca, Mg1 and Mg2, a coarser mesh of k-points may change the gradient by up to a quarter, or by 0.04 × 10²¹ V/m² where it is small."]}, "run_times": {"this_property": ["r²SCAN single point with electric field gradients (10 atoms, 1,728 k-points): 88 s on 16 vCPUs (Intel Xeon).", "r²SCAN single point with electric field gradients on a coarser k-mesh as a check (10 atoms, 810 k-points): 92 s on 4 vCPUs (Intel Xeon).", "r²SCAN single point (10 atoms, 392 k-points): 12 s on 16 vCPUs (AMD EPYC).", "Together these used 33 vCPU-minutes."]}}